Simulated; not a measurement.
{"formula": "Mn", "space_group": "Cmcm", "property": "magnetic ground state among collinear orders", "method": {"name": "r²SCAN", "program": "dft", "known_error": "On metals of V to Ni other than oxides and halides in our tests, it told rightly whether a magnet has a net moment or is an antiferromagnet in 82 of 96, made strong magnets' net moments 14% too large on average, and gave moments to 13 of 22 that have no magnetic order. Its competing phases and elements may have used any of our builds. Put on one zero, their energies agreed within 0.13 meV per atom in nine of ten, but about one magnetic run in fifty ended in another state."}, "notes": ["The moments are spins alone, and a site's is that within a sphere whose radius is about 0.4 of its atom's shortest bond.", "A label such as Mn1 counts that element's sites, in the structure's order.", "Plain r²SCAN's moments in the antiferromagnetic metals that we tested were about right where the measured ones are large, but 1 to 2 μB too high where those are about 2 μB or less. Plain r²SCAN also gives moments, small or large, to many metals that have no magnetic order.", "r²SCAN's large moments on Mn made several metals' volumes over 5% too large in our tests."], "caution": "Some of these results are doubtful; see the notes after them.", "values": {"magnetic_order": "antiferromagnetic", "kind_of_order_is_decided_in_this_method": true, "net_moment_μB_per_formula_unit": 0.0, "site_moments_μB": {"Mn1": [3.84, -3.84], "Mn2": [3.69, -3.69], "Mn3": [3.82, -3.82]}, "list_of_orders": [{"order": "spins opposed in all of the Mn3–Mn3 pairs at 2.57 Å, all of the Mn1–Mn2 pairs at 2.60 Å, all of the Mn2–Mn3 pairs at 2.64 Å and none at 2.70 Å", "energy_meV_per_magnetic_atom": -199}, {"order": "spins opposed in all of the Mn3–Mn3 pairs at 2.57 Å, all of the Mn1–Mn2 pairs at 2.60 Å, all of the Mn2–Mn3 pairs at 2.64 Å and all at 2.70 Å", "energy_meV_per_magnetic_atom": -153}, {"order": "the ground state's order (spins opposed in none of the Mn3–Mn3 pairs at 2.57 Å, none of the Mn1–Mn2 pairs at 2.60 Å, all of the Mn2–Mn3 pairs at 2.64 Å and none at 2.70 Å)", "energy_meV_per_magnetic_atom": -149}, {"order": "parallel spins", "energy_meV_per_magnetic_atom": 0}]}, "structure": {"cell": {"a": 2.761, "b": 10.148, "c": 8.542}, "sites": [["Mn", "4c", 0, 0.0243, 0.25], ["Mn", "4c", 0, 0.7496, 0.25], ["Mn", "8f", 0, 0.3691, 0.0313]], "relaxed_in": "r²SCAN", "starting_structure": "a calculated one from the Alexandria database"}, "ground_state": {"method": "r²SCAN", "program": "dft", "energy_above_hull_meV_per_atom": 84}, "notes_on_the_results": {"notes": ["By their coarse meshes of k-points, the list's energies can be several meV off.", "Another structure of this formula, in space group Im-3m, lies 84 meV per atom below the crystal.", "Spins are opposed in all of the Mn2–Mn3 pairs at 2.62 Å and in all of the Mn1–Mn2 pairs at 2.67 Å. The spins form alternating (100) layers, 1.4 Å apart.", "This is the lowest state found from 22 collinear starts. The list's distances and energies, per Mn, are from rougher runs with fewer k-points, on one structure from earlier in the search, far from the final one. With the two compared states relaxed and with the full k-points, this state lies 32 meV per Mn below the state that parallel spins led to. The order that is lowest in the list ends 10.9 meV per Mn above this one. Some spins of a parallel start turned over by themselves, so there is no relaxed parallel state to compare with. The list leaves out further states, from −124 up."]}}